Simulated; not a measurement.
{"formula": "V12MoGe3", "space_group": "Pmmm", "property": "plasma frequency and Fermi velocity", "method": {"name": "r²SCAN", "program": "The DFT code and BoltzTraP2 26.3.1", "known_error": "In our tests on 28 metals, its plasma frequencies missed the measured ones by 13% in the median and were mostly too high, most of all in the magnets Fe and FeSn, at 1.7 and 2.6 times the measured."}, "notes": ["BoltzTraP2 interpolated the bands from 2940 irreducible k-points. The sums over the Fermi surface are at 300 K, without spin–orbit coupling. The plasma frequency is Drude's, unscreened. All electrons are taken to have one mean free path λ, which isn't calculated. Correlations that make electrons heavier are left out."], "structure": {"cell": {"a": 4.737, "b": 4.777, "c": 9.501}, "sites": [["V", "2i", 0.2523, 0, 0], ["V", "2j", 0.2549, 0, 0.5], ["V", "2r", 0, 0.5, 0.1235], ["V", "2r", 0, 0.5, 0.3732], ["V", "4v", 0.5, 0.2538, 0.2516], ["Mo", "1f", 0.5, 0.5, 0], ["Ge", "1h", 0.5, 0.5, 0.5], ["Ge", "2q", 0, 0, 0.2517]], "relaxed_in": "r²SCAN", "starting_structure": "a calculated one from the Alexandria database"}, "values": {"plasma_frequency_eV": 2.22, "rms_fermi_velocity_1e5_m_per_s": 1.6, "resistivity_times_mean_free_path_1e-16_ohm_m2": 17.4, "lowest_plasma_frequency_eV": 2.07, "highest_plasma_frequency_eV": 2.43, "resistivity_times_mean_free_path_along_best_axis_1e-16_ohm_m2": 15.7, "resistivity_times_mean_free_path_along_worst_axis_1e-16_ohm_m2": 19.5}, "ground_state": {"method": "r²SCAN", "program": "dft", "energy_above_hull_meV_per_atom": 16, "magnetic_order": "none"}, "notes_on_the_results": {"notes": ["The plasma frequency is 2.43 eV along a, 2.14 along c and 2.07 along b, with a root mean square of 2.22. On their own k-mesh, these sums have 0.99 states per eV and atom at the Fermi level.", "The resistivity times λ is 15.7 × 10⁻¹⁶ Ω m² along a, 17.6 along c and 19.5 along b, with a harmonic mean of 17.4."]}, "run_times": {"this_property": ["r²SCAN single point with band energies, 13 runs (16 atoms, 196 k-points): from 15 s (bands at 80 k-points) to 54 s (bands at 735 k-points) on 16 vCPUs (AMD EPYC), summing to 6.9 min.", "BoltzTraP2, band interpolation and Boltzmann transport, 5 runs (16 atoms): from 3 s (14 bands, 80 irreducible k-points) to 55 s (16 bands, 2,940 irreducible k-points) on 4 vCPUs (AMD EPYC), summing to 74 s.", "Together these used 1.9 vCPU-hours."]}}